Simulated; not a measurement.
{"material": "amorphous Hf₅₂Al₄₈ oxynitride with 50% N", "nominal_atomic_percent": {"Al": 19.93, "Hf": 21.59, "N": 29.24, "O": 29.24}, "how_its_cells_were_made": "The learned potential PET-MAD-S 1.6 cooled 6 melts of about 100 atoms (starting temperature 4000 to 4400 K) at 89 to 97 K/ps, with its pressure corrected to DFT's, to 45% of their starting temperature, and then to 300 K in a few ps. VASP, in r²SCAN+rVV10 without spin, then relaxed each glass's atoms and volume at 0 K. Springs kept the hot anions from pairing. So fast a quench leaves more disorder than a real glass has, and the composition may really crystallise or unmix.", "cell": "Number 5 of 6. One cell's values scatter about the glass's.", "atoms_in_the_cell": {"Al": 20, "Hf": 21, "N": 28, "O": 30}, "structure": {"method": "A learned potential's quench, last relaxed in r²SCAN+rVV10 by our DFT code.", "cubic_cell_side_angstrom": 10.603, "positions_angstrom": {"Al": [[9.48, 10.16, 1.07], [5.95, 0.61, 7.9], [10.49, 1.61, 5.73], [7.89, 8.23, 3.21], [3.8, 9.62, 10.06], [5.69, 3.65, 8.6], [0.07, 3.6, 10.47], [0.1, 4.46, 4.32], [5.7, 5.97, 3.3], [2.64, 4.5, 9.81], [10.31, 9.3, 4.2], [1.92, 1.67, 3.98], [0.75, 8.34, 9.16], [4.41, 0.84, 2.34], [2.54, 1.93, 0.92], [2.57, 10.06, 5.17], [9.17, 7.39, 0.77], [3.65, 7.31, 1.59], [10.32, 2.33, 2.44], [8.07, 6.1, 8.91]], "Hf": [[0.14, 0.75, 8.91], [5.33, 3.63, 1.13], [7.81, 1.85, 10.57], [3.34, 4.14, 3.59], [2.9, 2.46, 7.04], [6.56, 9.36, 0.29], [7.19, 0.69, 3.01], [8.66, 2.85, 7.65], [1.05, 6.04, 1.27], [6.34, 8.13, 7.63], [8.94, 9.68, 6.68], [2.89, 7.8, 7.32], [5.06, 6.32, 10.0], [5.22, 8.51, 4.68], [5.57, 2.71, 5.45], [1.8, 9.88, 1.85], [2.18, 7.07, 4.16], [8.47, 4.94, 2.05], [8.39, 6.36, 5.26], [4.72, 5.62, 6.32], [0.52, 5.14, 7.54]], "N": [[1.98, 7.86, 2.12], [5.2, 4.55, 4.38], [3.05, 2.84, 4.97], [3.82, 9.12, 6.06], [9.01, 8.2, 4.78], [3.29, 0.27, 0.7], [4.23, 7.15, 3.42], [6.21, 7.07, 5.78], [6.64, 9.51, 3.66], [4.73, 8.28, 0.47], [10.28, 3.97, 1.59], [2.87, 6.24, 5.93], [3.0, 5.99, 0.35], [9.59, 2.41, 9.63], [4.52, 4.06, 9.95], [7.4, 6.49, 3.31], [3.02, 0.07, 3.49], [6.12, 0.6, 1.3], [0.22, 2.59, 4.17], [8.23, 8.78, 1.46], [4.72, 3.75, 7.08], [6.99, 9.95, 7.01], [6.8, 2.14, 8.76], [7.32, 3.34, 1.32], [3.77, 2.69, 2.1], [1.57, 5.29, 3.35], [9.48, 1.03, 7.24], [4.52, 6.97, 8.12]], "O": [[1.59, 0.85, 5.69], [9.62, 0.14, 4.94], [5.48, 5.56, 1.54], [8.3, 10.5, 10.21], [9.14, 4.89, 8.07], [9.87, 6.6, 2.16], [4.68, 1.26, 6.83], [1.03, 7.09, 7.93], [7.43, 2.91, 6.02], [0.08, 7.64, 10.57], [10.5, 9.72, 2.55], [6.55, 5.21, 8.74], [2.44, 8.94, 9.12], [10.32, 9.41, 8.22], [0.1, 3.2, 6.78], [8.95, 4.65, 4.03], [0.71, 5.12, 9.81], [9.0, 1.16, 1.91], [8.26, 7.3, 7.46], [0.4, 10.37, 0.14], [1.79, 3.02, 10.46], [8.44, 5.95, 0.07], [2.29, 4.19, 8.04], [10.49, 5.72, 5.66], [5.59, 1.52, 3.79], [5.31, 10.03, 9.12], [1.92, 1.26, 8.32], [6.86, 7.63, 9.58], [1.27, 1.5, 2.12], [1.26, 8.81, 4.91]]}}, "density": {"method": "The volume that VASP's r²SCAN+rVV10 gave after the learned potential's quench.", "known_error": "It was 4% from the measured density (root mean square) in 45 oxide glasses and dense films.", "g_per_cm3": 7.19}, "thermal_conductivity": {"method": "Calculated by the harmonic theory of Allen and Feldman, in r²SCAN+rVV10 without spin, by our plane-wave PAW DFT code. That relaxed the cell's atoms again at its volume, to 0.003 eV/Å, and found its force constants by perturbation theory, at 500 eV and Γ. They were interpolated to 4×4×4 wavevectors, with the long-ranged forces of the Born charges. A mode's diffusivity sums its couplings to the others by the heat flux, and we gave that sum's delta function a Gaussian's standard deviation of 1.4 meV, which is four spacings of the lower half of the modes. The modes have Bose–Einstein statistics, and the structure is frozen at every temperature. Anharmonicity, the long free paths of sound waves, any electrons' heat and a film's interfaces are left out.", "known_error": "It usually reads low, and it failed its check on films. For about 55 bulk oxide glasses at room temperature, it gave a median 0.8 of the measured value, and 0.65 to 1.1 for eight in ten. About a quarter of those were measured as diffusivities, which we multiplied by our own heat capacities. For 19 oxide and nitride films the median was 0.8 too, but that range was 0.5 to 1.6, and it predicted the changes between one laboratory's films no better than assuming none. In–Zn and In–Ga–Zn oxides read 0.45 to 0.75, and no oxide of Hf or Zr could be checked. Other temperatures are nearly unchecked, and the cold values can be much lower still, as Si₃N₄'s was at 100 K.", "at_300_k_w_per_m_k": 0.747, "along_x_y_and_z_at_300_k_w_per_m_k": [0.742, 0.77, 0.73], "by_temperature_w_per_m_k": {"100 K": 0.332, "150 K": 0.474, "200 K": 0.59, "250 K": 0.68, "300 K": 0.747, "400 K": 0.835, "500 K": 0.886, "600 K": 0.917}}, "dielectric_response": {"method": "Perturbation theory in r²SCAN+rVV10 by our DFT code, on a shifted 2×2×2 mesh, with the ions' part from the harmonic modes at Γ. One soft mode can dominate that part in a cell.", "known_error": "These weren't themselves checked against measurements. In 356 oxide cells both constants were a median 2% above those of a method in VASP, whose static constant erred by about 25% against measured oxides. That one was 1.6 to 1.8 times too high for five of nine films with much La or Zr, and only 0.4 to 0.6 of the four highest measured constants, those of Nb₂O₅, SrTa₂O₆, LaLuO₃ and a bismuth borate.", "electronic_dielectric_constant": 4.8, "static_dielectric_constant": 16.3, "mean_born_charges_e": {"Al": 2.81, "Hf": 4.53, "N": -2.84, "O": -2.39}}, "run_times": ["r²SCAN+rVV10 relaxation, perturbation theory with a field and Allen–Feldman sums in our DFT code (99 atoms): 971 s on 16 vCPUs (Intel Xeon)."]}